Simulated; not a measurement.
{"formula": "VPdAu", "space_group": "I4mm", "property": "relaxed structure and formation energy", "method": {"name": "r²SCAN", "program": "our DFT code", "known_error": "On magnetic metals in our tests, it missed measured formation enthalpies by 0.08 eV per atom and volumes by 2% on average. Its competing phases and elements may have used any of our builds. Put on one zero, their energies agreed within 0.13 meV per atom in nine of ten, but about one magnetic run in fifty ended in another state."}, "notes": ["A learned potential took the relaxation's first steps, and DFT finished it. No distortion of lower symmetry was looked for, except any that an order of spins or orbitals brings, so the crystal may be unstable against one.", "The values with spin–orbit coupling rest on a further run, with no atom moved and the spins started along c. All the others leave it out. In our tests on six compounds, our DFT code and VASP differed by 0.01 eV per atom on average in the coupling's effect on the formation energy.", "The hull is built from a list of measured and predicted phases of these elements, in the same method. Most of those were relaxed by a learned potential and then loosely by DFT, which in a few left the potential's cell as it was.", "In our tests the cohesive energies of 22 transition metals missed by 0.4 eV per atom on average, and a compound carries its elements' errors in proportion.", "The states at the Fermi level are averaged over about 0.1 eV.", "The formation energy is relative to bcc V, fcc Pd (ferromagnetic in r²SCAN, unlike the real metal; the moments lower that metal by about 10 meV per Pd atom) and fcc Au.", "r²SCAN can give a metal moments that are too large, or that the real one lacks, and can choose the wrong order.", "r²SCAN's large moments on V made several metals' volumes over 5% too large in our tests."], "caution": "Some of these results are doubtful; see the notes after them.", "structure": {"cell": {"a": 2.827, "c": 11.675}, "sites": [["V", "2a", 0, 0, 0], ["Pd", "2a", 0, 0, 0.3463], ["Au", "2a", 0, 0, 0.6663]], "relaxed_in": "r²SCAN", "before_relaxation": {"source": "a calculated one from the Alexandria database", "space_group": "I4mm", "cell": {"a": 2.802, "c": 11.84}, "sites": [["V", "2a", 0, 0, 0], ["Pd", "2a", 0, 0, 0.3508], ["Au", "2a", 0, 0, 0.6654]]}}, "values": {"formation_energy_eV_per_atom": -0.232, "energy_above_hull_meV_per_atom": 25, "cohesive_energy_eV_per_atom": 4.3, "band_gap_eV": 0.0, "states_at_fermi_level_per_eV_per_atom": 0.42, "unenhanced_sommerfeld_coefficient_mJ_per_K2_per_mol_of_atoms": 1.0, "density_g_per_cm3": 12.61, "volume_Å3_per_atom": 15.56, "magnetic_order": "antiferromagnetic", "kind_of_order_is_decided_in_this_method": true, "net_moment_μB_per_formula_unit": 0.0, "formation_energy_with_spin_orbit_eV_per_atom": -0.244, "band_gap_with_spin_orbit_eV": 0.0, "states_at_fermi_level_with_spin_orbit_per_eV_per_atom": 0.45, "dimensions_of_bonding": 3, "is_polar": true, "nearest_neighbours_Å": {"V–Pd": 2.69, "V–Au": 2.79}, "neighbours": {"V": "4 Pd at 2.69 Å, 4 Au at 2.79 Å and 4 V at 2.83 Å [cuboctahedron]", "Pd": "4 V at 2.69 Å, 4 Pd at 2.83 Å and 4 Au at 2.90 Å [cuboctahedron]", "Au": "4 V at 2.79 Å, 4 Au at 2.83 Å and 4 Pd at 2.90 Å [cuboctahedron]"}, "lowest_mixture_of_other_formulas": [{"formula": "VAu2", "space_group": "Immm", "share_of_atoms": 0.5, "formation_energy_eV_per_atom": -0.168, "structure_is_from": "the Materials Project"}, {"formula": "VPd2", "space_group": "Immm", "share_of_atoms": 0.5, "formation_energy_eV_per_atom": -0.314, "structure_is_from": "the Materials Project"}], "energy_above_that_mixture_meV_per_atom": 9}, "notes_on_the_results": {"notes": ["The crystal lies 25 meV per atom above another structure of this formula, one from Alexandria in space group C2/c. That structure has a formation energy of −0.256 eV per atom and 15.4 Å³ per atom, and is listed with 6 atoms in its primitive cell. On its own mesh of k-points, that structure's gap is zero in r²SCAN.", "In its magnetic order, a distortion strains the crystal by up to 0.3%, which is averaged out in the structure that is given."]}, "run_times": {"relaxation_and_ground_state": ["The learned potential PET-OMat, first guess at the structure, which DFT may not use (3 atoms): 8 s on 4 vCPUs (AMD EPYC).", "Our DFT code, r²SCAN single point, 13 runs: from 7 s (3 atoms, 243 k-points, spin-polarised) to 29 s (6 atoms, 900 k-points, spin-polarised) on 4 vCPUs (AMD EPYC), summing to 3.1 min.", "Our DFT code, r²SCAN single point, 5 runs (spin-polarised, light settings): from 9 s (6 atoms, 576 k-points) to 25 s (6 atoms, 512 k-points) on 16 vCPUs (AMD EPYC), summing to 80 s.", "Our DFT code, r²SCAN relaxation (3 atoms, 800 k-points, spin-polarised, 7 steps): 25 s on 4 vCPUs (AMD EPYC).", "Our DFT code, r²SCAN relaxation, 2 runs (spin-polarised): 15 s (6 atoms, 400 k-points, 6 steps) and 20 s (3 atoms, 4,608 k-points, 5 steps) on 16 vCPUs (AMD EPYC).", "Our DFT code, r²SCAN single point with band energies (6 atoms, 900 k-points, bands at 358 k-points, spin-polarised): 25 s on 16 vCPUs (AMD EPYC).", "Our DFT code, r²SCAN single point with density of states (6 atoms, 300 k-points, 2,400-point k-mesh for the density of states, spin-polarised): 21 s on 16 vCPUs (AMD EPYC).", "Our DFT code, r²SCAN+SOC single point with density of states (6 atoms, 300 k-points, 2,400-point k-mesh for the density of states): 30 s on 16 vCPUs (AMD EPYC).", "Together these used 66 vCPU-minutes."]}}